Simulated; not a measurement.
{"formula": "C8H18N2S", "space_group": "P-1", "property": "band gap under pressure", "method": {"name": "r²SCAN+rVV10, from cells of slightly less and more volume with the shape and atoms relaxed, at 0 K", "program": "dft", "known_error": "In our tests of r²SCAN on nine mostly stiff crystals without moments, the gap's dE/d ln V was on average 1.0 eV from the measured one and its dE/dP 7 meV per GPa, though a soft crystal's error per GPa can be many times that."}, "notes": ["Its molecules, chains or layers are only weakly bound to one another, so the modulus, and any slope per GPa, is rough.", "The remaining notes are on the crystal's structure and ground state.", "In a crystal of molecules, the gap in r²SCAN+rVV10 was typically 35 to 45% narrower than by G₀W₀ in our tests."], "values": {"gap_slope_with_pressure_meV_per_GPa": -127, "gap_slope_with_log_volume_eV": 1.13, "least_direct_gap_slope_with_log_volume_eV": 1.07, "hydrostatic_bulk_modulus_GPa": 8.9}, "structure": {"cell": {"a": 5.848, "b": 9.136, "c": 9.729, "alpha": 71.92, "beta": 88.16, "gamma": 85.35}, "sites": [["C", "2i", 0.0014, 0.245, 0.1284], ["C", "2i", 0.0247, 0.5986, 0.7009], ["C", "2i", 0.1265, 0.285, 0.2463], ["C", "2i", 0.211, 0.146, 0.7664], ["C", "2i", 0.3544, 0.3522, 0.1884], ["C", "2i", 0.4537, 0.7802, 0.1219], ["C", "2i", 0.4661, 0.1755, 0.7493], ["C", "2i", 0.4974, 0.6931, 0.3899], ["H", "2i", 0.042, 0.6494, 0.9602], ["H", "2i", 0.0656, 0.4938, 0.7907], ["H", "2i", 0.0623, 0.4323, 0.3828], ["H", "2i", 0.108, 0.1654, 0.0856], ["H", "2i", 0.1574, 0.8076, 0.8287], ["H", "2i", 0.1102, 0.2515, 0.7681], ["H", "2i", 0.1844, 0.6482, 0.6555], ["H", "2i", 0.1539, 0.1122, 0.6755], ["H", "2i", 0.1792, 0.0552, 0.867], ["H", "2i", 0.2711, 0.7611, 0.1321], ["H", "2i", 0.3159, 0.6709, 0.4066], ["H", "2i", 0.3232, 0.4546, 0.0945], ["H", "2i", 0.4391, 0.3869, 0.2705], ["H", "2i", 0.4077, 0.412, 0.6177], ["H", "2i", 0.468, 0.2684, 0.1556], ["H", "2i", 0.4397, 0.2818, 0.5158], ["H", "2i", 0.4829, 0.8703, 0.0203], ["H", "2i", 0.4512, 0.3265, 0.8819], ["N", "2i", 0.1641, 0.1478, 0.3737], ["N", "2i", 0.4075, 0.9739, 0.2436], ["S", "2i", 0.2917, 0.9924, 0.3831]], "relaxed_in": "r²SCAN+rVV10", "starting_structure": "a measured one from the Crystallography Open Database"}, "ground_state": {"method": "r²SCAN+rVV10", "program": "dft", "energy_above_hull_meV_per_atom": 149, "band_gap_eV": 3.02, "magnetic_order": "none"}, "notes_on_the_results": {"notes": ["With 2% less and more volume (steps of 0.02 in ln V), and the shape and atoms relaxed, the pressure changes by +0.19 and −0.16 GPa, which is a bulk modulus of 8.9 GPa. Each 1% of volume changes a by 0.38%, b by 0.27% and c by 0.34%, and the angles too.", "The r²SCAN+rVV10 gap changes by −24 meV when squeezed and by +22 meV when stretched, so dE/d ln V is 1.13 eV and dE/dP is −127.1 meV per GPa.", "The least direct gap changes by −22 meV when squeezed and by +20 meV when stretched, so its dE/d ln V is 1.07 eV and its dE/dP is −120.7 meV per GPa.", "The remaining notes are on the crystal's structure and ground state.", "Its volume ends 6% smaller than in the measured structure from which it began. The calculation leaves out thermal and zero-point expansion."]}, "run_times": {"this_property": ["r²SCAN+rVV10 relaxation in a fixed cell, 11 runs (58 atoms, 80 k-points): from 16 s (1 step) to 1.9 min (10 steps) on 16 vCPUs, summing to 11 min.", "r²SCAN+rVV10 single point with band energies, 3 runs (58 atoms, 24 k-points, bands at 82 k-points): 24 to 46 s each on 16 vCPUs (Intel Xeon), summing to 95 s.", "Together these used 3.3 vCPU-hours."]}}